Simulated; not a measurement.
{"material": "Na(110) on TiSi₂(111) (C49 structure)", "family": "metal films on silicides and a germanide", "design": {"metal": "Na(110)", "substrate": "C49-TiSi2(111)"}, "interface": "Na(110) on TiSi₂(111) (C49 structure)", "metal_structure": "bcc", "model": "A clean film on a clean face, at 0 K. It is strained to a common cell with at least six of its atoms to a layer, and never to a smaller one or a multiple of that, even where the two lattices match, so it usually meets the face at many different sites. The work of adhesion is the work to part them, or twice the metal's surface energy if that is less. The contact angle follows from it by the Young–Dupré equation.", "method": "r²SCAN+rVV10 with PAW at 450 eV, in the DFT code. The learned potential PET-MAD searched for the face's reconstruction and the film's placing, and DFT relaxed the lowest that it found, with the ceramic's lower half held and the film's outer layers rigid. There is no dipole correction. Each material's crystal and surface energy, and an insulator's band edges, were calculated once beforehand, and aren't among this design's timed runs.", "check_against_measurements": {"summary": "No measurement of wetting was found for these crystals, so the values are unchecked. On insulating oxides and halides, the same method's changes were 0.73 J/m² off, against 0.84 for predicting none.", "properties": {}}, "work_of_adhesion_J_per_m2": 0.53, "work_to_part_J_per_m2": 1.2, "work_to_part_before_sides_relax_J_per_m2": 1.27, "work_to_part_by_PET_MAD_J_per_m2": 1.03, "given_back_as_sides_relax_J_per_m2": {"film": 0.03, "ceramic": 0.04}, "contact_angle_degrees": 0, "metal_surface_energy_J_per_m2": 0.26, "ceramic_surface_energy_mean_of_both_faces_J_per_m2": 1.95, "first_layer_above_highest_ceramic_atom_angstrom": 1.97, "first_layer_to_nearest_ceramic_atom": {"Na–Si": {"least_angstrom": 2.86, "mean_angstrom": 2.93, "film_atoms": 8, "film_atoms_near_the_least": 8, "near_means_within_angstrom": 0.35}, "Na–Ti": {"least_angstrom": 3.37, "mean_angstrom": 3.57, "film_atoms": 8, "film_atoms_near_the_least": 6, "near_means_within_angstrom": 0.35}}, "in_the_top_angstrom_of_a_cell_of_the_bare_face": "3 Si and 1 Ti", "area_angstrom2": 102.9, "film_principal_strains": [0.0306, -0.0035], "angle_as_laid_between_film_shortest_in_plane_bond_and_face_shortest_repeat_degrees": 0.0, "k_mesh": [3, 3, 1], "crystals": ["TiSi₂ is indexed in Cmcm, with a = 3.521 Å, b = 13.469 Å, c = 3.562 Å, as DFT relaxed it. It started from the Materials Project's entry mp-1077503, which PET-MAD relaxed first."], "structure_relaxed_by_PET_MAD": {"cell_angstrom": [[-7.852, -4.929, 0.0], [5.179, -9.859, 0.0], [0.0, 0.0, 31.176]], "elements": ["Si", "Si", "Si", "Ti", "Ti", "Ti", "Ti", "Ti", "Ti", "Si", "Si", "Si", "Si", "Si", "Si", "Si", "Si", "Si", "Si", "Si", "Si", "Ti", "Ti", "Ti", "Ti", "Ti", "Ti", "Si", "Si", "Si", "Si", "Si", "Si", "Si", "Si", "Si", "Si", "Si", "Si", "Ti", "Ti", "Ti", "Ti", "Ti", "Ti", "Si", "Si", "Si", "Si", "Si", "Si", "Si", "Si", "Si", "Si", "Si", "Si", "Ti", "Ti", "Ti", "Ti", "Ti", "Ti", "Si", "Si", "Si", "Si", "Si", "Si", "Si", "Si", "Si", "Na", "Na", "Na", "Na", "Na", "Na", "Na", "Na", "Na", "Na", "Na", "Na", "Na", "Na", "Na", "Na", "Na", "Na", "Na", "Na", "Na", "Na", "Na", "Na", "Na", "Na", "Na", "Na", "Na", "Na", "Na", "Na"], "positions_angstrom": [[-0.228, -1.939, 5.5], [-2.01, -11.797, 5.5], [-1.119, -6.868, 5.5], [-2.115, -9.245, 5.846], [-1.224, -4.316, 5.846], [4.846, -9.245, 5.846], [-5.698, -6.085, 6.572], [0.372, -11.014, 6.572], [1.263, -6.085, 6.572], [1.278, -3.538, 6.356], [-0.504, -13.396, 6.356], [0.387, -8.467, 6.356], [-3.274, -5.237, 7.154], [2.796, -10.166, 7.154], [-4.165, -10.166, 7.154], [-3.721, -7.691, 7.19], [-2.83, -2.762, 7.19], [3.24, -7.691, 7.19], [-0.238, -4.496, 8.098], [-2.019, -14.354, 8.098], [-1.128, -9.425, 8.098], [-1.303, -6.878, 8.179], [-0.412, -1.949, 8.179], [-2.194, -11.807, 8.179], [-5.633, -8.614, 8.912], [-4.742, -3.685, 8.912], [1.328, -8.614, 8.912], [-5.685, -6.065, 9.05], [0.385, -10.994, 9.05], [1.276, -6.065, 9.05], [-3.253, -7.779, 9.744], [-2.362, -2.85, 9.744], [3.708, -7.779, 9.744], [-2.817, -5.313, 9.746], [3.253, -10.242, 9.746], [-3.708, -10.242, 9.746], [0.552, -2.1, 10.536], [-1.225, -11.958, 10.539], [-0.333, -7.036, 10.521], [-0.44, -4.472, 10.673], [-2.216, -14.328, 10.673], [-1.327, -9.401, 10.673], [-4.733, -6.246, 11.394], [1.341, -11.178, 11.388], [2.23, -6.249, 11.399], [-5.819, -8.619, 11.498], [-4.931, -3.693, 11.508], [1.129, -8.626, 11.518], [-2.381, -5.395, 12.208], [3.69, -10.327, 12.174], [-3.261, -10.335, 12.206], [-2.837, -7.858, 12.177], [-1.942, -2.933, 12.223], [-3.707, -12.786, 12.23], [0.503, -4.643, 13.226], [-6.446, -4.644, 13.273], [-0.426, -9.541, 13.32], [0.45, -2.095, 13.062], [-1.314, -11.936, 13.061], [-0.438, -7.007, 13.016], [-4.732, -8.808, 13.747], [-3.851, -3.871, 13.767], [2.246, -8.792, 13.77], [-4.858, -6.261, 14.174], [1.175, -11.162, 14.133], [2.034, -6.245, 14.15], [-2.341, -7.95, 14.52], [-1.529, -2.962, 14.656], [-3.174, -12.92, 14.648], [-1.856, -5.491, 14.619], [4.177, -10.394, 14.52], [-2.817, -10.362, 14.622], [-8.7, -16.542, 16.411], [-5.32, -15.545, 16.855], [-1.466, -15.094, 16.441], [-5.765, -19.098, 16.983], [-2.025, -18.897, 16.266], [1.328, -17.685, 16.929], [-2.684, -22.489, 16.27], [-4.508, -11.555, 16.857], [-2.163, -9.66, 19.63], [-6.468, -13.732, 19.739], [-2.857, -13.347, 19.633], [-7.162, -17.444, 19.79], [-3.49, -17.062, 19.631], [0.048, -16.175, 19.824], [-4.13, -20.778, 19.675], [-0.622, -19.864, 19.769], [-8.53, -15.954, 22.699], [-4.938, -15.338, 22.699], [-1.346, -14.722, 22.699], [-5.606, -19.035, 22.699], [-2.015, -18.419, 22.699], [1.577, -17.803, 22.699], [-2.683, -22.116, 22.699], [-4.27, -11.641, 22.699], [-2.14, -9.484, 25.676], [-6.4, -13.798, 25.676], [-2.808, -13.182, 25.676], [-7.068, -17.495, 25.676], [-3.476, -16.878, 25.676], [0.115, -16.262, 25.676], [-4.144, -20.575, 25.676], [-0.553, -19.959, 25.676]]}, "structure_relaxed_by_DFT": {"cell_angstrom": [[-7.852, -4.929, 0.0], [5.179, -9.859, 0.0], [0.0, 0.0, 31.176]], "elements": ["Si", "Si", "Si", "Ti", "Ti", "Ti", "Ti", "Ti", "Ti", "Si", "Si", "Si", "Si", "Si", "Si", "Si", "Si", "Si", "Si", "Si", "Si", "Ti", "Ti", "Ti", "Ti", "Ti", "Ti", "Si", "Si", "Si", "Si", "Si", "Si", "Si", "Si", "Si", "Si", "Si", "Si", "Ti", "Ti", "Ti", "Ti", "Ti", "Ti", "Si", "Si", "Si", "Si", "Si", "Si", "Si", "Si", "Si", "Si", "Si", "Si", "Ti", "Ti", "Ti", "Ti", "Ti", "Ti", "Si", "Si", "Si", "Si", "Si", "Si", "Si", "Si", "Si", "Na", "Na", "Na", "Na", "Na", "Na", "Na", "Na", "Na", "Na", "Na", "Na", "Na", "Na", "Na", "Na", "Na", "Na", "Na", "Na", "Na", "Na", "Na", "Na", "Na", "Na", "Na", "Na", "Na", "Na", "Na", "Na"], "positions_angstrom": [[-0.228, -1.939, 5.5], [-2.01, -11.797, 5.5], [-1.119, -6.868, 5.5], [-2.115, -9.245, 5.846], [-1.224, -4.316, 5.846], [4.846, -9.245, 5.846], [-5.698, -6.085, 6.572], [0.372, -11.014, 6.572], [1.263, -6.085, 6.572], [1.278, -3.538, 6.356], [-0.504, -13.396, 6.356], [0.387, -8.467, 6.356], [-3.274, -5.237, 7.154], [2.796, -10.166, 7.154], [-4.165, -10.166, 7.154], [-3.721, -7.691, 7.19], [-2.83, -2.762, 7.19], [3.24, -7.691, 7.19], [-0.238, -4.496, 8.098], [-2.019, -14.354, 8.098], [-1.128, -9.425, 8.098], [-1.303, -6.878, 8.179], [-0.412, -1.949, 8.179], [-2.194, -11.807, 8.179], [-5.633, -8.614, 8.912], [-4.742, -3.685, 8.912], [1.328, -8.614, 8.912], [-5.685, -6.065, 9.05], [0.385, -10.994, 9.05], [1.276, -6.065, 9.05], [-3.253, -7.779, 9.744], [-2.362, -2.85, 9.744], [3.708, -7.779, 9.744], [-2.817, -5.313, 9.746], [3.253, -10.242, 9.746], [-3.708, -10.242, 9.746], [0.584, -2.121, 10.544], [-1.192, -11.98, 10.546], [-0.301, -7.055, 10.53], [-0.428, -4.496, 10.668], [-2.202, -14.352, 10.666], [-1.315, -9.427, 10.664], [-4.738, -6.256, 11.413], [1.337, -11.188, 11.41], [2.226, -6.261, 11.416], [-5.805, -8.634, 11.511], [-4.91, -3.706, 11.521], [1.142, -8.64, 11.532], [-2.361, -5.405, 12.207], [3.709, -10.34, 12.17], [-3.242, -10.349, 12.199], [-2.816, -7.876, 12.172], [-1.919, -2.952, 12.223], [-3.689, -12.805, 12.225], [0.562, -4.658, 13.225], [-6.37, -4.665, 13.25], [-0.34, -9.566, 13.289], [0.468, -2.107, 13.09], [-1.303, -11.957, 13.089], [-0.425, -7.021, 13.048], [-4.698, -8.833, 13.764], [-3.819, -3.894, 13.788], [2.278, -8.816, 13.791], [-4.808, -6.278, 14.172], [1.196, -11.182, 14.155], [2.056, -6.257, 14.168], [-2.324, -8.003, 14.53], [-1.514, -3.003, 14.68], [-3.178, -12.951, 14.672], [-1.884, -5.527, 14.65], [4.167, -10.429, 14.533], [-2.839, -10.409, 14.633], [-8.685, -16.515, 16.453], [-5.303, -15.558, 16.901], [-1.404, -15.049, 16.403], [-5.686, -19.064, 17.05], [-1.999, -18.965, 16.259], [1.352, -17.675, 16.953], [-2.668, -22.565, 16.303], [-4.522, -11.565, 16.899], [-2.145, -9.706, 19.576], [-6.472, -13.707, 19.729], [-2.845, -13.397, 19.585], [-7.157, -17.407, 19.796], [-3.453, -17.111, 19.591], [0.063, -16.127, 19.805], [-4.1, -20.837, 19.638], [-0.61, -19.824, 19.765], [-8.535, -15.952, 22.704], [-4.943, -15.335, 22.704], [-1.351, -14.719, 22.704], [-5.611, -19.032, 22.704], [-2.019, -18.416, 22.704], [1.572, -17.8, 22.704], [-2.687, -22.113, 22.704], [-4.275, -11.638, 22.704], [-2.145, -9.482, 25.681], [-6.405, -13.795, 25.681], [-2.813, -13.179, 25.681], [-7.073, -17.492, 25.681], [-3.481, -16.876, 25.681], [0.111, -16.26, 25.681], [-4.149, -20.573, 25.681], [-0.557, -19.956, 25.681]]}, "work_of_adhesion_is_capped": "The calculated work to part is larger than the metal's own work of cohesion, so the work of adhesion is the latter. The work to part is the interface's, and a margin of under about 0.1 J/m² doesn't settle which would break first.", "run_times": ["search of a film's placings with PET-MAD (104 atoms): 64 s on 16 vCPUs (AMD EPYC).", "r²SCAN+rVV10 relaxation of a slab, 5 runs (32 to 104 atoms): 18 to 281 s each on 16 vCPUs (AMD EPYC, Intel Xeon)."]}